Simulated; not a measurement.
{"material": "amorphous In₇₂Si₁₉Zn₉ oxide", "family": "amorphous oxide semiconductors", "design": {"base": "In", "second": "Si", "second_percent": 19, "third": "Zn", "third_percent": 9, "fourth": null, "fourth_percent": 0}, "nominal_atomic_percent": {"In": 28.24, "O": 60.78, "Si": 7.45, "Zn": 3.53}, "method": "One cell of this glass, which learned potentials quenched from the melt and DFT then relaxed. One cell's values scatter about the glass's. Springs kept the hot anions from pairing. So fast a quench leaves more disorder than a real glass has, and the composition may really crystallise or unmix. VASP then calculated the cells in r²SCAN+rVV10 at one k-point, without spin. A cell counts as relaxed if no force is over 0.15 eV/Å. A learned potential proposes how the ions follow a strain or a field, and directions in which it slides are pinned. That can leave one cell's modulus a fifth too high. The moduli are Voigt's averages, an upper bound. Neighbours are counted within 1.32 times the cation's usual distance to its three nearest anions, and their means are over the cations. The mean bond length averages each kind of bond's median. The formation energy is from the elements' crystals and molecules, whose runs had their own cutoff and k-meshes, with no correction. The electrons' responses are plain r²SCAN's. ε∞ is from our DFT code, by perturbation theory on a 3×3×3 mesh, with the cells as VASP had relaxed them. The ions' part of κ is VASP's, with Born charges from a finite field at one k-point. The spectrum is VASP's, of independent electrons on a 3×3×3 mesh, with the empty bands raised by HSE06's shift. Tauc's line is fitted where α is 30,000 to 200,000 per cm, and no gap is given where it ends well below the cells' lowest transitions. The index is at 633 nm, from our DFT code's ε∞, with that spectrum's dispersion.", "check_against_measurements": {"summary": "Against measurements on dense films and bulk glasses of oxides and oxynitrides, this method's mean error, and its root-mean-square error in a change, were: density 1% low and 5% (45 cases); Young's modulus 18% low and 21% (29 cases); index 1% high and 3% (34 cases); dielectric constant κ 3% low and 37% (76 cases); Tauc gap 13% low and 23% (31 cases, and 1 with no value). Over amorphous materials of all sorts, they were 1% high and 2% for 50 bond lengths, and 1% high and 13% for 53 coordination numbers. No formation energy or thermal conductivity was compared. Those cases had ε∞ from VASP's finite field at one k-point, so the index and κ with our DFT code's ε∞ haven't been compared with measurements.", "properties": {"density": {"bar": "met", "least_change_taken_as_resolved": "12%"}, "Young's modulus": {"bar": "missed, with an error in a change of 21% (23% among films), against a bar of 11% and 64% for predicting no change", "least_change_taken_as_resolved": "26%"}, "refractive index": {"bar": "missed, with an error in a change of 4.1% among films, against a bar of 3.5% and 19% for predicting no change", "least_change_taken_as_resolved": "7%"}, "dielectric constant κ": {"bar": "missed, with an error in a change of 37% (45% among films), against a bar of 15% and 90% for predicting no change", "least_change_taken_as_resolved": "57%"}, "mean bond length": {"bar": "missed, with an error in a change of 2.7% among films, against a bar of 2% and 22% for predicting no change", "least_change_taken_as_resolved": "4%"}, "mean coordination number": {"bar": "missed, with an error in a change of 13% (15% among films), against a bar of 10% and 69% for predicting no change", "least_change_taken_as_resolved": "17%"}}}, "atoms_in_the_cell": {"In": 28, "O": 60, "Si": 7, "Zn": 4}, "density_g_per_cm3": 5.924, "youngs_modulus_gpa": 111.514, "mean_coordination": 5.256, "mean_bond_length_angstrom": 2.074, "formation_energy_ev_per_atom": -2.04, "static_dielectric_constant": 13.642, "refractive_index": 2.001, "bulk_modulus_gpa": 103.693, "shear_modulus_gpa": 42.216, "electronic_dielectric_constant": 3.845, "hse06_gap_between_levels_at_gamma_ev": 2.79, "failures": [], "structure_from_the_learned_potential": {"cubic_cell_side_angstrom": 10.932, "positions_angstrom": {"In": [[4.822, 6.769, 7.877], [3.295, 5.053, 0.24], [7.977, 10.693, 0.82], [9.814, 7.844, 1.155], [10.117, 9.65, 7.315], [10.873, 5.118, 5.966], [5.435, 10.179, 2.816], [3.526, 2.057, 2.61], [0.137, 5.318, 2.626], [8.58, 2.683, 3.044], [8.979, 4.143, 8.291], [5.64, 4.556, 3.056], [5.669, 9.584, 6.281], [6.373, 2.325, 5.785], [0.361, 0.273, 1.928], [8.551, 10.587, 4.182], [7.6, 1.04, 8.695], [3.666, 4.146, 5.647], [4.228, 1.042, 8.195], [2.443, 8.382, 1.986], [7.422, 7.572, 3.239], [8.007, 5.083, 0.747], [0.048, 8.362, 4.305], [2.352, 9.498, 8.039], [2.332, 10.49, 4.961], [5.5, 7.686, 0.749], [5.863, 3.898, 8.711], [0.457, 1.737, 7.487]], "O": [[10.404, 3.466, 3.976], [7.948, 1.594, 4.695], [8.742, 8.33, 8.36], [1.115, 9.343, 6.233], [0.668, 7.389, 2.069], [3.795, 0.244, 3.665], [4.549, 7.789, 5.959], [3.593, 6.955, 0.948], [4.184, 9.521, 1.157], [4.372, 3.672, 1.467], [7.607, 4.5, 9.785], [6.193, 0.522, 7.137], [9.866, 9.791, 0.49], [6.083, 8.484, 8.032], [6.4, 0.779, 1.758], [1.915, 5.207, 9.521], [8.804, 5.442, 6.635], [9.46, 9.332, 5.483], [4.633, 2.884, 7.066], [1.734, 3.795, 4.977], [9.945, 6.34, 10.539], [5.644, 1.978, 9.619], [2.017, 0.816, 8.339], [4.734, 5.409, 9.571], [7.498, 2.843, 7.594], [7.326, 10.132, 9.717], [0.539, 6.391, 7.642], [9.753, 0.581, 8.169], [8.469, 1.599, 10.601], [1.441, 1.958, 2.95], [1.432, 4.589, 1.225], [1.1, 9.902, 3.306], [6.181, 5.382, 7.06], [1.81, 10.108, 0.538], [0.806, 1.319, 5.375], [2.891, 7.523, 8.535], [6.452, 6.132, 1.866], [3.635, 1.167, 0.692], [0.144, 1.344, 0.159], [0.185, 6.333, 4.455], [9.305, 0.715, 2.506], [3.026, 5.483, 7.076], [4.726, 2.94, 4.223], [6.644, 9.871, 4.506], [4.252, 5.714, 4.297], [9.652, 3.432, 1.246], [3.719, 10.436, 6.65], [3.777, 10.309, 9.574], [9.098, 6.082, 2.229], [10.604, 3.515, 7.106], [7.003, 7.506, 10.253], [7.06, 4.284, 4.831], [9.206, 8.718, 3.06], [10.351, 3.359, 9.696], [5.164, 8.006, 3.327], [0.448, 9.086, 8.927], [2.73, 8.046, 4.075], [7.052, 3.48, 1.891], [6.936, 8.999, 1.667], [7.248, 6.929, 5.136]], "Si": [[9.852, 2.409, 10.922], [0.836, 2.595, 4.336], [2.06, 6.131, 8.203], [4.165, 7.356, 4.433], [7.318, 8.6, 9.117], [3.36, 10.598, 0.193], [7.336, 5.533, 5.885]], "Zn": [[0.166, 10.576, 10.086], [10.315, 7.333, 8.972], [5.73, 2.225, 0.652], [0.332, 4.887, 10.598]]}}, "structure_relaxed_by_dft": {"cubic_cell_side_angstrom": 10.91, "positions_angstrom": {"In": [[4.811, 6.743, 7.867], [3.284, 5.04, 0.238], [7.968, 10.686, 0.842], [9.778, 7.853, 1.165], [10.11, 9.606, 7.315], [10.86, 5.105, 5.943], [5.422, 10.167, 2.815], [3.517, 2.056, 2.595], [0.134, 5.315, 2.612], [8.551, 2.703, 3.034], [8.959, 4.132, 8.249], [5.622, 4.553, 3.037], [5.671, 9.534, 6.263], [6.359, 2.302, 5.764], [0.358, 0.265, 1.91], [8.546, 10.587, 4.181], [7.584, 1.023, 8.682], [3.665, 4.124, 5.633], [4.233, 1.024, 8.168], [2.425, 8.371, 1.971], [7.421, 7.564, 3.246], [7.98, 5.119, 0.719], [0.043, 8.358, 4.326], [2.355, 9.474, 8.024], [2.329, 10.469, 4.951], [5.484, 7.678, 0.756], [5.851, 3.873, 8.69], [0.461, 1.73, 7.473]], "O": [[10.378, 3.465, 3.968], [7.964, 1.611, 4.706], [8.738, 8.291, 8.355], [1.106, 9.314, 6.219], [0.662, 7.36, 2.026], [3.778, 0.247, 3.65], [4.524, 7.756, 5.961], [3.582, 6.936, 0.955], [4.19, 9.504, 1.15], [4.357, 3.672, 1.466], [7.589, 4.503, 9.739], [6.199, 0.492, 7.12], [9.86, 9.796, 0.494], [6.083, 8.446, 8.029], [6.393, 0.799, 1.785], [1.898, 5.195, 9.506], [8.784, 5.427, 6.597], [9.406, 9.313, 5.501], [4.62, 2.861, 7.056], [1.737, 3.78, 4.958], [9.892, 6.312, 10.549], [5.642, 1.954, 9.597], [2.024, 0.811, 8.317], [4.725, 5.386, 9.557], [7.487, 2.82, 7.564], [7.324, 10.097, 9.717], [0.522, 6.385, 7.624], [9.759, 0.557, 8.196], [8.447, 1.601, 10.587], [1.434, 1.947, 2.934], [1.445, 4.558, 1.239], [1.088, 9.882, 3.304], [6.148, 5.346, 7.023], [1.812, 10.091, 0.531], [0.8, 1.307, 5.36], [2.885, 7.501, 8.518], [6.427, 6.134, 1.867], [3.645, 1.169, 0.681], [0.149, 1.366, 0.158], [0.184, 6.33, 4.44], [9.291, 0.743, 2.503], [3.002, 5.454, 7.056], [4.729, 2.92, 4.215], [6.636, 9.876, 4.497], [4.227, 5.695, 4.277], [9.633, 3.465, 1.236], [3.722, 10.403, 6.622], [3.79, 10.274, 9.545], [9.058, 6.087, 2.252], [10.585, 3.499, 7.073], [7.011, 7.469, 10.26], [7.055, 4.293, 4.786], [9.2, 8.732, 3.068], [10.322, 3.357, 9.658], [5.156, 8.0, 3.335], [0.462, 9.056, 8.928], [2.713, 8.037, 4.066], [7.037, 3.491, 1.857], [6.937, 8.986, 1.668], [7.198, 6.95, 5.149]], "Si": [[9.829, 2.423, 10.9], [0.829, 2.584, 4.318], [2.044, 6.115, 8.184], [4.144, 7.337, 4.426], [7.317, 8.564, 9.116], [3.362, 10.577, 0.183], [7.314, 5.529, 5.858]], "Zn": [[0.131, 10.597, 10.024], [10.312, 7.308, 8.996], [5.739, 2.236, 0.649], [0.321, 4.866, 10.596]]}}, "run_times": ["r²SCAN response to a field in our DFT code, 4 runs (99 to 100 atoms): 27 to 30 s each on one H100."]}